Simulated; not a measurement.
{"formula": "La2CoCu3As4", "space_group": "P-4m2", "property": "magnetic ground state among collinear orders", "method": {"name": "r²SCAN", "program": "dft", "known_error": "On metals of V to Ni other than oxides and halides in our tests, it told rightly whether a magnet has a net moment or is an antiferromagnet in 82 of 96, made strong magnets' net moments 14% too large on average, and gave moments to 13 of 22 that have no magnetic order. Its competing phases and elements may have used any of our builds. Put on one zero, their energies agreed within 0.13 meV per atom in nine of ten, but about one magnetic run in fifty ended in another state."}, "notes": ["The moments are spins alone, and a site's is that within a sphere whose radius is about 0.4 of its atom's shortest bond.", "r²SCAN puts the magnetic metals Cr, Fe and Co too low in energy beside many of their compounds, so one that has been made can seem unstable, most of all where that element is among its competing phases.", "Plain r²SCAN's moments in the antiferromagnetic metals that we tested were about right where the measured ones are large, but 1 to 2 μB too high where those are about 2 μB or less. Plain r²SCAN also gives moments, small or large, to many metals that have no magnetic order."], "caution": "Some of these results are doubtful; see the notes after them.", "structure": {"cell": {"a": 4.305, "c": 9.776}, "sites": [["La", "2g", 0, 0.5, 0.2445], ["Co", "1a", 0, 0, 0], ["Cu", "1b", 0.5, 0.5, 0], ["Cu", "2g", 0, 0.5, 0.6244], ["As", "1c", 0.5, 0.5, 0.5], ["As", "1d", 0, 0, 0.5], ["As", "2g", 0, 0.5, 0.8712]], "relaxed_in": "r²SCAN", "starting_structure": "a calculated one from the Alexandria database"}, "values": {"magnetic_order": "antiferromagnetic", "kind_of_order_is_decided_in_this_method": true, "net_moment_μB_per_formula_unit": 0.0, "site_moments_μB": {"La": [0.04, -0.04, 0.0], "Co": [1.47, -1.47]}, "list_of_orders": [{"order": "the ground state's order (spins opposed in half of the Co–Co pairs at 4.31 Å and all at 9.79 Å)", "energy_meV_per_magnetic_atom": -11.7}, {"order": "spins opposed in half of the Co–Co pairs at 4.31 Å and none at 9.79 Å", "energy_meV_per_magnetic_atom": -9.4}, {"order": "spins opposed in half of the Co–Co pairs at 4.31 Å and half at 9.79 Å", "energy_meV_per_magnetic_atom": -8.6}, {"order": "parallel spins", "energy_meV_per_magnetic_atom": 0}, {"order": "spins opposed in all of the Co–Co pairs at 4.31 Å and none at 9.79 Å", "energy_meV_per_magnetic_atom": 7.7}]}, "ground_state": {"method": "r²SCAN", "program": "dft", "energy_above_hull_meV_per_atom": 114}, "notes_on_the_results": {"notes": ["By their coarse meshes of k-points, the list's energies can be several meV off.", "Spins are opposed in half of the Co–Co pairs at 4.30 Å and in all at 6.09 Å. The spins form alternating (101) layers, 3.9 Å apart.", "This is the lowest state found from eight collinear starts. The list's distances and energies, per Co, are from rougher runs with fewer k-points, on the structure relaxed from parallel spins. With the two compared states relaxed and with the full k-points, this state lies 15.7 meV per Co below parallel spins. The list leaves out further states, from +2.9 up.", "In its magnetic order, a distortion shifts atoms by up to 0.01 Å, which is averaged out in the structure that is given."]}}